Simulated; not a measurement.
{"formula": "Na2CrO4·4H2O", "space_group": "P2_1/c", "property": "surface energy and band edges", "of": {"face": "(0 1 1)", "termination": "H, with half a plane of O at 0.50 Å, half a plane of O at 0.93 Å, H at 1.13 Å, NaH2 at 1.28 Å and OH2 at 1.67 Å beneath it as cut"}, "method": {"name": "r²SCAN on a slab, with HSE06 for the band edges that are marked so", "program": "dft", "known_error": "In our tests on ten faces, ionisation energies were on average 0.4 eV off in HSE06 and 0.8 in r²SCAN, and up to 1.1 and 1.7 too low (MgO), and seven faces' affinities 0.3 and 0.4 eV off on average, and up to 0.9 and 1.2; the surface energy is untested."}, "notes": ["The band edges are the crystal's own, and leave out the face's states in the gap.", "The cut isn't flat, but goes round some atoms.", "The cut breaks 2.0 Na–O (2.31 Å) bonds per nm², besides 10.1 H···O (1.74 to 1.83 Å) hydrogen bonds, for the two new faces together.", "The slab is bare and stoichiometric. A learned potential (PET-OMat) chose its cut and starting positions, from which r²SCAN relaxed it, with its middle held. A reconstruction may have been missed.", "The remaining notes are on the crystal's structure and ground state.", "In a chromate or an alkali metal's vanadate, the gap in r²SCAN can be too wide, as four were by 15 to 23% in our tests."], "caution": "Some of these results are doubtful; see the notes after them.", "structure": {"cell": {"a": 6.145, "b": 11.049, "c": 12.09, "beta": 104.83}, "sites": [["Na", "4e", 0.0218, 0.1777, 0.389], ["Na", "4e", 0.2509, 0.0731, 0.0028], ["Cr", "4e", 0.2367, 0.6017, 0.761], ["O", "4e", 0.1236, 0.5704, 0.6272], ["O", "4e", 0.1461, 0.2435, 0.5806], ["O", "4e", 0.1541, 0.5076, 0.8455], ["O", "4e", 0.1622, 0.7396, 0.7878], ["O", "4e", 0.3001, 0.5939, 0.0671], ["O", "4e", 0.3653, 0.2293, 0.888], ["O", "4e", 0.3839, 0.5558, 0.3781], ["O", "4e", 0.4829, 0.0946, 0.7129], ["H", "4e", 0.0369, 0.2443, 0.6269], ["H", "4e", 0.2511, 0.5628, 0.9888], ["H", "4e", 0.2716, 0.1956, 0.6252], ["H", "4e", 0.3064, 0.6306, 0.3473], ["H", "4e", 0.3673, 0.5247, 0.1143], ["H", "4e", 0.4006, 0.188, 0.8236], ["H", "4e", 0.4005, 0.5098, 0.312], ["H", "4e", 0.484, 0.2096, 0.4106]], "relaxed_in": "r²SCAN", "starting_structure": "a calculated one from the Materials Project", "slab": {"atoms": 228, "thickness_A": 24.1, "surface_cell": {"a": 6.14, "b": 16.38, "gamma": 79.1}}}, "values": {"surface_energy_J_per_m2": 0.31, "ionisation_energy_eV": 7.25, "electron_affinity_eV": 3.72, "ionisation_energy_hse06_eV": 8.02, "electron_affinity_hse06_eV": 3.3, "gap_at_face_eV": 2.62, "filled_surface_states_above_valence_top_eV": 0.91, "tensile_surface_stress_averaged_over_directions_N_per_m": 0.1, "outer_atoms_move_out_from_slab_middle_A": {"H": -0.09}}, "ground_state": {"method": "r²SCAN", "program": "dft", "energy_above_hull_meV_per_atom": 0, "magnetic_order": "none"}, "notes_on_the_results": {"notes": ["Relaxing moves H atoms by up to 2.0 Å, so the values are of a face that has rearranged, and may no longer end as it was cut.", "Another cut of this face gives 0.34 J/m²."]}, "run_times": {"this_property": ["The learned potential PET-OMat, first guess at the structure, which DFT may not use (76 atoms): 12 s on 4 vCPUs (Intel Xeon).", "The learned potential PET-OMat, screening and relaxations of candidate slabs, 5 runs: from 7 s (at most 128 atoms) to 13 min (at most 200 atoms, 6 faces) on 16 vCPUs (Intel Xeon), summing to 26 min.", "r²SCAN relaxation in a fixed cell, 10 runs (cell with vacuum): from 20 s (76 atoms, 6 k-points, 7 steps) to 2.0 min (228 atoms, 3 k-points, 6 steps) on 16 vCPUs, summing to 13 min.", "r²SCAN single point, 18 runs: from 10 s (76 atoms, 2 k-points, cell with vacuum) to 2.8 min (152 atoms, 8 k-points, cell with vacuum) on 16 vCPUs, summing to 14 min.", "r²SCAN single point with band energies, 7 runs: from 10 s (76 atoms, 6 k-points, bands at 1 k-point) to 5.3 min (228 atoms, 8 k-points, bands at 17 k-points, cell with vacuum) on 16 vCPUs (Intel Xeon), summing to 17 min.", "HSE06 single point with band energies (76 atoms, 6 k-points, bands at 2 k-points): 26 s on 32 vCPUs (Intel Xeon).", "HSE06 single point, 5 runs (cell with vacuum): from 36 s (76 atoms, 2 k-points) to 2.2 min (152 atoms, 2 k-points) on 16 vCPUs (Intel Xeon), summing to 6.8 min.", "Together these used 21 vCPU-hours.", "These runs were for 5 cuts of its faces together."]}}